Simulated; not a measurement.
{"material": "amorphous Sc₀.₉Sr₀.₁O₁.₄₅ on Si", "family": "amorphous insulators on silicon, germanium and other cubic channels", "design": {"channel": "Si", "host": "Sc", "guest": "Sr", "share": 0.1, "nitrogen": 0}, "what": "one periodic stack of amorphous Sc₀.₉Sr₀.₁O₁.₄₅ and Si(001), with two interfaces", "formula": "Sc44Sr5O87Si88", "method": "A stack is periodic, with two abrupt interfaces on Si(001), and has no native oxide, interlayer, hydrogen or fixed charge. The insulator has just enough extra anions to take the electrons of the faces' cut bonds. The insulator was melted and quenched between the faces by the learned potential PET-MAD, with every mass set to 25 u, under restraints that keep the channel whole, its back bonds free of anions, the anions apart and the film unpolarised. Then r²SCAN relaxed it for up to about eight steps at one k-point, with the channel's inner planes held, and lined up the two sides by the potentials at their atoms. The insulator's edges are medians over 6 cells of the glass alone, which PET-MAD quenched and r²SCAN relaxed. They are from PBE0 with 1/ε∞ of exact exchange, in one snapshot of PET-MAD's zero-point and 300 K vibrations. The channel's edges are HSE06's at r²SCAN's lattice, with the valence edge raised as spin–orbit coupling raises r²SCAN's. The code is our DFT code, but for the channel's lattice and spin–orbit shift and the glass's ε∞, which are VASP's.", "check_against_measurements": {"summary": "This method failed its check, against internal photoemission from one group on 12 channels and photoemission from seven groups on silicon. Between channels, a change in the insulator's conduction edge over the channel's valence edge was 0.68 eV off (root mean square), where 0.5 was allowed and predicting no change gives 0.70. A change of insulator was 0.69 eV off for electrons, against 0.64, and 0.87 for holes, against 0.92. Without silica, both were about twice as far off as predicting no change. Against internal photoemission, the conduction edges of insulators other than silica lay 0.5 eV too low on silicon, on average, and 0.5 eV too high on germanium. Barriers for holes were 0.7 eV too high on average, and Al₂O₃'s and HfO₂'s on silicon 0.9 to 2.3 eV too high. Nine of the alloy channels weren't compared, SiGe among them. The channel's gap, which the barrier for electrons subtracts, is unchecked, as are the density, the permittivity and the bonds.", "properties": {}}, "caveats": ["The potential feels no long-range field, and it sets where the ions near the interface end up, and so the interface's dipole. Melting eight pairs again in r²SCAN moved their mean barriers by up to 0.7 eV, and the standard errors leave that out.", "A stack has a gap if r²SCAN gives it over 0.3 eV at its one k-point. The others are averaged in, and the mean is unsound if they are the majority.", "By our own rule, a cell is partly crystallised if its cations' strongest Bragg peak is over half a perfect crystal's. Glassy ones have 0.15 to 0.4 of it, and some lie between.", "The hybrid's gaps of these glasses can miss those of real films by about 2 eV either way. Silica's is 9.9 eV against a measured 8.9 (Afanas'ev and Stesmans, 2000)."], "against_photoemission": "This very pair wasn't compared. In the check's Sc₂O₃ on Si, the insulator's conduction edge over the channel's valence edge is 0.33 eV below one group's measured value, and the barrier for holes is 0.51 eV above what follows from that group's gap of the insulator. This design may miss by another amount.", "this_stack": {"electron_barrier_ev": 1.489, "hole_barrier_ev": 3.305, "r2scan_gap_at_one_k_point_ev": 1.273}, "mean_of_all_stacks": {"electron_barrier_ev": 1.682, "hole_barrier_ev": 3.112, "percent_with_a_gap": 100.0}, "partly_crystallised": false, "strongest_bragg_peak_of_the_cations": 0.28, "mean_atom_of_the_channel_faces": {"bonds_to_insulator_anions": 2.0, "bonds_to_insulator_cations": 0.0, "bonds_along_the_face": 0.0, "share_with_under_four_bonds": 0.0}, "largest_force_left_ev_angstrom": 0.397, "quench_ps": 13.8, "structure_from_learned_potential": {"lattice_angstrom": [[10.88, 0.0, 0.0], [0.0, 10.88, 0.0], [0.0, 0.0, 32.897]], "sites_fractional": [["Si", 0.0352, 0.0194, 0.4093], ["Si", 0.235, 0.2321, 0.4139], ["Si", 0.985, 0.5035, 0.4103], ["Si", 0.2696, 0.776, 0.4141], ["Si", 0.4657, 0.9952, 0.4174], ["Si", 0.7972, 0.27, 0.4141], ["Si", 0.5325, 0.5158, 0.4195], ["Si", 0.7388, 0.7283, 0.4135], ["Si", 0.1305, 0.3821, 0.3744], ["Si", 0.3717, 0.1276, 0.3705], ["Si", 0.136, 0.8758, 0.3687], ["Si", 0.3818, 0.623, 0.3776], ["Si", 0.6323, 0.3704, 0.3764], ["Si", 0.887, 0.1257, 0.3706], ["Si", 0.6251, 0.8847, 0.379], ["Si", 0.8727, 0.6308, 0.3676], ["Si", 0.007, 0.2572, 0.3306], ["Si", 0.2537, 0.0037, 0.3282], ["Si", 0.0027, 0.7544, 0.3295], ["Si", 0.2561, 0.5042, 0.3329], ["Si", 0.5037, 0.2526, 0.3323], ["Si", 0.7499, 0.0006, 0.333], ["Si", 0.5035, 0.7537, 0.3341], ["Si", 0.7475, 0.4968, 0.3305], ["Si", 0.125, 0.125, 0.2894], ["Si", 0.375, 0.375, 0.2894], ["Si", 0.125, 0.625, 0.2894], ["Si", 0.375, 0.875, 0.2894], ["Si", 0.625, 0.125, 0.2894], ["Si", 0.875, 0.375, 0.2894], ["Si", 0.625, 0.625, 0.2894], ["Si", 0.875, 0.875, 0.2894], ["Si", 0.0, 0.0, 0.248], ["Si", 0.25, 0.25, 0.248], ["Si", 0.0, 0.5, 0.248], ["Si", 0.25, 0.75, 0.248], ["Si", 0.5, 0.0, 0.248], ["Si", 0.75, 0.25, 0.248], ["Si", 0.5, 0.5, 0.248], ["Si", 0.75, 0.75, 0.248], ["Si", 0.125, 0.375, 0.2067], ["Si", 0.375, 0.125, 0.2067], ["Si", 0.125, 0.875, 0.2067], ["Si", 0.375, 0.625, 0.2067], ["Si", 0.625, 0.375, 0.2067], ["Si", 0.875, 0.125, 0.2067], ["Si", 0.625, 0.875, 0.2067], ["Si", 0.875, 0.625, 0.2067], ["Si", 0.0, 0.25, 0.1654], ["Si", 0.25, 0.0, 0.1654], ["Si", 0.0, 0.75, 0.1654], ["Si", 0.25, 0.5, 0.1654], ["Si", 0.5, 0.25, 0.1654], ["Si", 0.75, 0.0, 0.1654], ["Si", 0.5, 0.75, 0.1654], ["Si", 0.75, 0.5, 0.1654], ["Si", 0.125, 0.125, 0.124], ["Si", 0.375, 0.375, 0.124], ["Si", 0.125, 0.625, 0.124], ["Si", 0.375, 0.875, 0.124], ["Si", 0.625, 0.125, 0.124], ["Si", 0.875, 0.375, 0.124], ["Si", 0.625, 0.625, 0.124], ["Si", 0.875, 0.875, 0.124], ["Si", 0.9992, 0.0053, 0.081], ["Si", 0.2483, 0.2518, 0.0811], ["Si", 0.9979, 0.502, 0.0808], ["Si", 0.2505, 0.752, 0.0813], ["Si", 0.498, 0.0019, 0.0809], ["Si", 0.7478, 0.2543, 0.0803], ["Si", 0.5, 0.5022, 0.0831], ["Si", 0.7484, 0.7506, 0.0834], ["Si", 0.1255, 0.3815, 0.0382], ["Si", 0.3774, 0.1308, 0.0381], ["Si", 0.1283, 0.8799, 0.0395], ["Si", 0.3842, 0.6316, 0.0408], ["Si", 0.6225, 0.3849, 0.0391], ["Si", 0.8749, 0.1337, 0.0374], ["Si", 0.6235, 0.8717, 0.0414], ["Si", 0.8715, 0.6309, 0.0404], ["Si", 0.0253, 0.2369, 0.9944], ["Si", 0.2392, 0.0192, 0.9958], ["Si", 0.9743, 0.7805, 0.0006], ["Si", 0.2737, 0.4955, 0.0002], ["Si", 0.4743, 0.2859, 0.9973], ["Si", 0.7627, 0.981, 0.0014], ["Si", 0.5245, 0.7333, 0.995], ["Si", 0.7324, 0.5263, 0.9969], ["Sc", 0.2851, 0.6602, 0.6226], ["Sc", 0.9482, 0.0009, 0.8232], ["Sc", 0.1682, 0.7182, 0.8359], ["O", 0.5795, 0.2823, 0.829], ["Sc", 0.563, 0.5716, 0.6598], ["O", 0.1591, 0.8063, 0.5971], ["O", 0.4048, 0.3568, 0.5404], ["O", 0.7038, 0.1776, 0.6826], ["O", 0.5992, 0.1981, 0.5159], ["O", 0.5234, 0.2434, 0.9537], ["O", 0.9575, 0.3181, 0.8553], ["O", 0.8092, 0.7429, 0.7136], ["O", 0.767, 0.0579, 0.8315], ["Sc", 0.1402, 0.1254, 0.9188], ["Sc", 0.9522, 0.4754, 0.7685], ["Sc", 0.4564, 0.7117, 0.8152], ["Sc", 0.4477, 0.8571, 0.6699], ["O", 0.5416, 0.8218, 0.5314], ["O", 0.006, 0.7892, 0.5275], ["O", 0.0257, 0.7407, 0.9571], ["Sc", 0.4064, 0.9506, 0.7615], ["O", 0.5726, 0.8504, 0.7795], ["Sc", 0.7868, 0.6214, 0.5822], ["O", 0.0974, 0.3639, 0.7776], ["Sc", 0.715, 0.5143, 0.8167], ["O", 0.0686, 0.1194, 0.7885], ["O", 0.3583, 0.0785, 0.555], ["O", 0.6341, 0.6268, 0.4284], ["Sc", 0.5987, 0.843, 0.5927], ["O", 0.5718, 0.5963, 0.7878], ["O", 0.265, 0.8102, 0.8831], ["O", 0.0795, 0.0242, 0.6023], ["O", 0.9748, 0.5391, 0.7149], ["O", 0.7998, 0.2189, 0.4608], ["Sc", 0.8685, 0.3743, 0.9115], ["Sc", 0.9547, 0.91, 0.5766], ["Sc", 0.2132, 0.2277, 0.7557], ["O", 0.1286, 0.128, 0.4252], ["O", 0.4781, 0.0693, 0.4598], ["O", 0.2439, 0.2338, 0.8848], ["O", 0.2943, 0.2963, 0.809], ["Sr", 0.8042, 0.9592, 0.6906], ["Sc", 0.2208, 0.6977, 0.732], ["O", 0.2699, 0.6111, 0.5631], ["O", 0.5075, 0.0568, 0.883], ["O", 0.8727, 0.8855, 0.9899], ["O", 0.0263, 0.0351, 0.6848], ["O", 0.4272, 0.2098, 0.638], ["Sc", 0.6003, 0.9687, 0.832], ["O", 0.8794, 0.0661, 0.5421], ["O", 0.7908, 0.3748, 0.7846], ["O", 0.5039, 0.4576, 0.4641], ["O", 0.1717, 0.3036, 0.6047], ["Sc", 0.3428, 0.1243, 0.6874], ["Sc", 0.024, 0.434, 0.611], ["O", 0.8805, 0.396, 0.4216], ["O", 0.0295, 0.8343, 0.8184], ["O", 0.2704, 0.9926, 0.9471], ["O", 0.9785, 0.9535, 0.4505], ["O", 0.8465, 0.5255, 0.6338], ["O", 0.0492, 0.0785, 0.8702], ["O", 0.1279, 0.123, 0.9861], ["O", 0.2844, 0.5206, 0.7307], ["O", 0.8154, 0.7551, 0.4557], ["Sc", 0.5932, 0.122, 0.6374], ["O", 0.2529, 0.0481, 0.7405], ["O", 0.78, 0.8077, 0.5679], ["O", 0.1871, 0.2499, 0.6902], ["O", 0.0724, 0.8084, 0.7191], ["Sr", 0.4724, 0.5763, 0.5354], ["Sc", 0.3383, 0.2496, 0.5826], ["Sc", 0.1005, 0.6593, 0.5629], ["Sr", 0.2886, 0.4512, 0.8967], ["O", 0.3647, 0.3841, 0.9832], ["O", 0.1083, 0.6199, 0.7827], ["Sc", 0.6301, 0.1365, 0.9231], ["O", 0.8044, 0.4597, 0.9608], ["Sc", 0.4276, 0.1992, 0.8421], ["O", 0.6124, 0.9308, 0.6471], ["O", 0.3265, 0.5835, 0.831], ["O", 0.1235, 0.6065, 0.8808], ["O", 0.768, 0.2265, 0.9013], ["Sc", 0.1082, 0.8812, 0.6561], ["O", 0.0019, 0.5715, 0.4543], ["O", 0.647, 0.4384, 0.6879], ["O", 0.4621, 0.0644, 0.8032], ["O", 0.4695, 0.003, 0.7075], ["O", 0.9433, 0.2874, 0.639], ["O", 0.1866, 0.7484, 0.4534], ["O", 0.2393, 0.5632, 0.9575], ["Sc", 0.9476, 0.7572, 0.7665], ["O", 0.2736, 0.9983, 0.649], ["O", 0.304, 0.2799, 0.4534], ["Sc", 0.0113, 0.7626, 0.4682], ["Sc", 0.2765, 0.9523, 0.5905], ["O", 0.3761, 0.8761, 0.426], ["Sc", 0.3115, 0.3981, 0.6864], ["O", 0.6177, 0.6486, 0.6067], ["Sc", 0.082, 0.1723, 0.6424], ["O", 0.4601, 0.793, 0.9553], ["Sc", 0.9234, 0.6512, 0.6725], ["O", 0.9628, 0.5231, 0.5593], ["Sc", 0.4137, 0.8902, 0.9065], ["Sc", 0.8461, 0.0511, 0.483], ["O", 0.6978, 0.961, 0.4908], ["Sc", 0.1032, 0.2369, 0.8371], ["O", 0.3905, 0.5183, 0.6464], ["Sc", 0.769, 0.2603, 0.8407], ["O", 0.9387, 0.8201, 0.6362], ["O", 0.1043, 0.5881, 0.6297], ["O", 0.6276, 0.6283, 0.9816], ["O", 0.3179, 0.788, 0.7769], ["O", 0.275, 0.7624, 0.6772], ["Sc", 0.1707, 0.7072, 0.9267], ["O", 0.0123, 0.2699, 0.9458], ["O", 0.831, 0.6281, 0.7879], ["Sc", 0.2449, 0.4783, 0.7885], ["O", 0.689, 0.2634, 0.6062], ["Sr", 0.8527, 0.4561, 0.4957], ["Sr", 0.606, 0.2897, 0.7448], ["Sc", 0.7217, 0.1642, 0.5576], ["Sc", 0.7698, 0.3365, 0.655], ["Sc", 0.4543, 0.2883, 0.4881], ["O", 0.7569, 0.4472, 0.8682], ["O", 0.5218, 0.819, 0.8599], ["O", 0.5396, 0.714, 0.6982], ["Sc", 0.7107, 0.7838, 0.5101], ["O", 0.6154, 0.0336, 0.577], ["O", 0.6939, 0.017, 0.9601], ["O", 0.4122, 0.8188, 0.6094], ["O", 0.9019, 0.942, 0.7622], ["Sc", 0.0688, 0.9927, 0.7412], ["Sc", 0.5278, 0.0159, 0.5176], ["O", 0.388, 0.2786, 0.7254], ["O", 0.7138, 0.5962, 0.527], ["Sc", 0.6553, 0.7125, 0.7467]]}, "structure_after_r2scan": {"lattice_angstrom": [[10.88, 0.0, 0.0], [0.0, 10.88, 0.0], [0.0, 0.0, 32.897]], "sites_fractional": [["Si", 0.0284, 0.0169, 0.4098], ["Si", 0.2285, 0.2251, 0.4142], ["Si", 0.9796, 0.4941, 0.4113], ["Si", 0.2685, 0.7729, 0.4135], ["Si", 0.4626, 0.9894, 0.4171], ["Si", 0.7861, 0.2694, 0.4122], ["Si", 0.5304, 0.5104, 0.4211], ["Si", 0.7341, 0.7209, 0.4144], ["Si", 0.128, 0.3784, 0.3752], ["Si", 0.3687, 0.1242, 0.3711], ["Si", 0.133, 0.8746, 0.3692], ["Si", 0.3805, 0.6186, 0.3787], ["Si", 0.6288, 0.3725, 0.3753], ["Si", 0.8827, 0.1247, 0.3704], ["Si", 0.6239, 0.8807, 0.3795], ["Si", 0.8699, 0.6253, 0.3687], ["Si", 0.0054, 0.2556, 0.3306], ["Si", 0.2514, 0.0015, 0.3282], ["Si", 0.0002, 0.7516, 0.3301], ["Si", 0.254, 0.5018, 0.3331], ["Si", 0.5006, 0.2504, 0.3321], ["Si", 0.7478, 0.9978, 0.3327], ["Si", 0.5015, 0.7502, 0.3344], ["Si", 0.7463, 0.4955, 0.3298], ["Si", 0.125, 0.125, 0.2894], ["Si", 0.375, 0.375, 0.2894], ["Si", 0.125, 0.625, 0.2894], ["Si", 0.375, 0.875, 0.2894], ["Si", 0.625, 0.125, 0.2894], ["Si", 0.875, 0.375, 0.2894], ["Si", 0.625, 0.625, 0.2894], ["Si", 0.875, 0.875, 0.2894], ["Si", 0.0, 0.0, 0.248], ["Si", 0.25, 0.25, 0.248], ["Si", 0.0, 0.5, 0.248], ["Si", 0.25, 0.75, 0.248], ["Si", 0.5, 0.0, 0.248], ["Si", 0.75, 0.25, 0.248], ["Si", 0.5, 0.5, 0.248], ["Si", 0.75, 0.75, 0.248], ["Si", 0.125, 0.375, 0.2067], ["Si", 0.375, 0.125, 0.2067], ["Si", 0.125, 0.875, 0.2067], ["Si", 0.375, 0.625, 0.2067], ["Si", 0.625, 0.375, 0.2067], ["Si", 0.875, 0.125, 0.2067], ["Si", 0.625, 0.875, 0.2067], ["Si", 0.875, 0.625, 0.2067], ["Si", 0.0, 0.25, 0.1654], ["Si", 0.25, 0.0, 0.1654], ["Si", 0.0, 0.75, 0.1654], ["Si", 0.25, 0.5, 0.1654], ["Si", 0.5, 0.25, 0.1654], ["Si", 0.75, 0.0, 0.1654], ["Si", 0.5, 0.75, 0.1654], ["Si", 0.75, 0.5, 0.1654], ["Si", 0.125, 0.125, 0.124], ["Si", 0.375, 0.375, 0.124], ["Si", 0.125, 0.625, 0.124], ["Si", 0.375, 0.875, 0.124], ["Si", 0.625, 0.125, 0.124], ["Si", 0.875, 0.375, 0.124], ["Si", 0.625, 0.625, 0.124], ["Si", 0.875, 0.875, 0.124], ["Si", 0.0002, 0.0038, 0.081], ["Si", 0.2485, 0.2493, 0.0814], ["Si", 0.9969, 0.5015, 0.0814], ["Si", 0.2501, 0.7513, 0.0817], ["Si", 0.4983, 0.0002, 0.0815], ["Si", 0.7481, 0.2532, 0.0808], ["Si", 0.5012, 0.5, 0.0833], ["Si", 0.7483, 0.749, 0.0839], ["Si", 0.1215, 0.3769, 0.0394], ["Si", 0.3759, 0.1254, 0.0383], ["Si", 0.1256, 0.8742, 0.0391], ["Si", 0.383, 0.6295, 0.0421], ["Si", 0.6212, 0.3795, 0.0392], ["Si", 0.8731, 0.1311, 0.0381], ["Si", 0.6208, 0.868, 0.0423], ["Si", 0.868, 0.6263, 0.0409], ["Si", 0.0232, 0.2317, 0.9956], ["Si", 0.2363, 0.0141, 0.9967], ["Si", 0.9668, 0.7768, 0.0016], ["Si", 0.2714, 0.4898, 0.0041], ["Si", 0.4714, 0.2799, 0.9982], ["Si", 0.7591, 0.9789, 0.0035], ["Si", 0.5231, 0.728, 0.9964], ["Si", 0.7296, 0.5204, 0.9977], ["Sc", 0.2831, 0.6268, 0.6292], ["Sc", 0.9498, 0.9683, 0.8253], ["Sc", 0.1581, 0.6837, 0.8398], ["O", 0.5734, 0.2817, 0.8319], ["Sc", 0.5707, 0.5351, 0.6612], ["O", 0.1668, 0.7746, 0.6025], ["O", 0.3981, 0.3211, 0.5396], ["O", 0.6983, 0.1477, 0.686], ["O", 0.5848, 0.1672, 0.5184], ["O", 0.512, 0.2388, 0.9531], ["O", 0.9475, 0.2852, 0.8542], ["O", 0.8142, 0.7105, 0.7191], ["O", 0.7641, 0.0316, 0.8329], ["Sc", 0.1352, 0.1165, 0.9198], ["Sc", 0.933, 0.4327, 0.7758], ["Sc", 0.4437, 0.6897, 0.8159], ["Sc", 0.4726, 0.812, 0.675], ["O", 0.5333, 0.7866, 0.5349], ["O", 0.0177, 0.7793, 0.5245], ["O", 0.0093, 0.7281, 0.958], ["Sc", 0.402, 0.9295, 0.7608], ["O", 0.5709, 0.8244, 0.7793], ["Sc", 0.8118, 0.6122, 0.5897], ["O", 0.0892, 0.3308, 0.7824], ["Sc", 0.6842, 0.4632, 0.819], ["O", 0.0677, 0.0832, 0.7886], ["O", 0.349, 0.0332, 0.5543], ["O", 0.628, 0.6247, 0.4333], ["Sc", 0.6056, 0.8155, 0.5937], ["O", 0.5553, 0.5683, 0.7909], ["O", 0.2536, 0.7836, 0.8863], ["O", 0.0016, 0.982, 0.6054], ["O", 0.9481, 0.4754, 0.7203], ["O", 0.7615, 0.2096, 0.457], ["Sc", 0.8615, 0.3608, 0.9125], ["Sc", 0.9243, 0.9089, 0.5584], ["Sc", 0.1999, 0.1981, 0.7533], ["O", 0.1223, 0.1224, 0.4272], ["O", 0.4733, 0.0638, 0.46], ["O", 0.2368, 0.223, 0.8836], ["O", 0.2967, 0.2646, 0.8039], ["Sr", 0.7799, 0.9378, 0.7041], ["Sc", 0.221, 0.6718, 0.7332], ["O", 0.2727, 0.5857, 0.568], ["O", 0.4995, 0.0418, 0.8815], ["O", 0.8693, 0.8854, 0.9904], ["O", 0.9971, 0.9957, 0.6866], ["O", 0.4239, 0.1501, 0.6329], ["Sc", 0.5946, 0.9445, 0.832], ["O", 0.8607, 0.0601, 0.5298], ["O", 0.7764, 0.3315, 0.7868], ["O", 0.5037, 0.4421, 0.4648], ["O", 0.17, 0.2611, 0.6051], ["Sc", 0.3281, 0.0953, 0.6836], ["Sc", 0.0341, 0.4037, 0.6142], ["O", 0.8792, 0.385, 0.4255], ["O", 0.0162, 0.7967, 0.8249], ["O", 0.2662, 0.9876, 0.9476], ["O", 0.9635, 0.9476, 0.4493], ["O", 0.8517, 0.4856, 0.6358], ["O", 0.051, 0.0546, 0.8713], ["O", 0.127, 0.1194, 0.9872], ["O", 0.2719, 0.4904, 0.7329], ["O", 0.8136, 0.7457, 0.4564], ["Sc", 0.5964, 0.0864, 0.6383], ["O", 0.2472, 0.0192, 0.7391], ["O", 0.7783, 0.795, 0.5637], ["O", 0.1647, 0.217, 0.6905], ["O", 0.0656, 0.7655, 0.7199], ["Sr", 0.4731, 0.5379, 0.54], ["Sc", 0.3329, 0.2066, 0.5801], ["Sc", 0.1099, 0.6513, 0.5595], ["Sr", 0.2936, 0.4341, 0.9028], ["O", 0.3625, 0.3805, 0.9857], ["O", 0.0969, 0.5898, 0.7857], ["Sc", 0.6161, 0.1247, 0.924], ["O", 0.799, 0.4513, 0.9612], ["Sc", 0.4267, 0.1826, 0.84], ["O", 0.6271, 0.8987, 0.6496], ["O", 0.3161, 0.5583, 0.8326], ["O", 0.116, 0.5739, 0.8848], ["O", 0.7563, 0.2129, 0.903], ["Sc", 0.0556, 0.8533, 0.647], ["O", 0.0017, 0.5629, 0.4552], ["O", 0.654, 0.4069, 0.6904], ["O", 0.472, 0.05, 0.7996], ["O", 0.4597, 0.9728, 0.7048], ["O", 0.9428, 0.2582, 0.6377], ["O", 0.1851, 0.7419, 0.4527], ["O", 0.2328, 0.5557, 0.9614], ["Sc", 0.9432, 0.7169, 0.7715], ["O", 0.2212, 0.9922, 0.6438], ["O", 0.296, 0.2715, 0.4545], ["Sc", 0.0092, 0.7556, 0.4645], ["Sc", 0.2944, 0.9108, 0.5958], ["O", 0.375, 0.8705, 0.4282], ["Sc", 0.2783, 0.3823, 0.6838], ["O", 0.6357, 0.6301, 0.6121], ["Sc", 0.0693, 0.1313, 0.6424], ["O", 0.4579, 0.7874, 0.9564], ["Sc", 0.9177, 0.6017, 0.6804], ["O", 0.9833, 0.5143, 0.5646], ["Sc", 0.4005, 0.8749, 0.9074], ["Sc", 0.8057, 0.0353, 0.4721], ["O", 0.6753, 0.928, 0.4895], ["Sc", 0.0991, 0.2095, 0.8363], ["O", 0.396, 0.4855, 0.6487], ["Sc", 0.7713, 0.225, 0.8422], ["O", 0.9306, 0.7271, 0.6309], ["O", 0.1343, 0.5216, 0.6479], ["O", 0.6257, 0.6235, 0.9825], ["O", 0.3115, 0.7691, 0.7782], ["O", 0.3011, 0.7307, 0.683], ["Sc", 0.154, 0.6866, 0.929], ["O", 0.0084, 0.2615, 0.9465], ["O", 0.8111, 0.5887, 0.7898], ["Sc", 0.2346, 0.4488, 0.7902], ["O", 0.6873, 0.2324, 0.6088], ["Sr", 0.8694, 0.4415, 0.5002], ["Sr", 0.5882, 0.2609, 0.7423], ["Sc", 0.7107, 0.1427, 0.5574], ["Sc", 0.774, 0.3037, 0.6572], ["Sc", 0.4525, 0.2649, 0.4849], ["O", 0.7607, 0.4347, 0.8691], ["O", 0.504, 0.8035, 0.8596], ["O", 0.5575, 0.6712, 0.7017], ["Sc", 0.696, 0.7467, 0.509], ["O", 0.6137, 0.0039, 0.5777], ["O", 0.6834, 0.0162, 0.9635], ["O", 0.4224, 0.7933, 0.6154], ["O", 0.9048, 0.9054, 0.7665], ["Sc", 0.0654, 0.9523, 0.7398], ["Sc", 0.5162, 0.9869, 0.5178], ["O", 0.3725, 0.2525, 0.7173], ["O", 0.7282, 0.5726, 0.5324], ["Sc", 0.6608, 0.6729, 0.7528]]}, "definitions": "The barrier for holes is the channel's valence edge less the insulator's, and that for electrons is the insulator's conduction edge less the channel's. By our own rule, the glass's valence edge passes over one filled level for every 20 anions, which in oxides usually puts it 0.2 to 0.7 eV under the highest, and with nitrogen can put it further. Its conduction edge passes over up to as many empty levels that are spread over fewer than ten atoms.", "run_times": ["r²SCAN and HSE06 on the channel's crystal in our DFT code (8 atoms): 26 s on 16 vCPUs (Intel Xeon).", "melt, quench and vibrations of the glass with PET-MAD, 6 runs (103 atoms): 1,212 to 1,484 s each on 4 vCPUs (Intel Xeon).", "r²SCAN relaxation of the glass in our DFT code, 6 runs (103 atoms): 167 to 566 s each on 16 vCPUs (AMD EPYC, Intel Xeon).", "levels of the glass in our DFT code, once with HSE06 and twice with dielectric-dependent PBE0, 6 runs (103 atoms): 235 to 528 s each on 16 vCPUs (AMD EPYC, Intel Xeon).", "melt and quench of the insulator on the channel with PET-MAD, 10 runs (224 atoms): 611 to 2,261 s each on 16 vCPUs (AMD EPYC, Intel Xeon).", "r²SCAN relaxation of the stack in our DFT code, 10 runs (224 atoms): 129 to 383 s each on 16 vCPUs (AMD EPYC, Intel Xeon)."]}